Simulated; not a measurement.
{"material": "ZrBi", "space_group": "Cmcm (63)", "method": "Plane-wave PAW DFT in our DFT code, on a perfect, fully ordered crystal, which may really be disordered, or stable only at another pressure or temperature. The main method, r²SCAN, relaxed it at 0 K within its space group, and searched its primitive cell for a lower electronic or magnetic state. Its Fermi surface is in r²SCAN, PBEsol, LAK (the meta-GGA of Lebeda, Aschebrock and Kümmel), HSE06 and r²SCAN with spin–orbit coupling, all from that structure and any moments, with no further search. Spin–orbit coupling is left out unless it's named. The interpolated bands were cut into sheets at a row of energies, for a thermal mean at 295 K, and Chambers's formula was summed over the electrons' semiclassical orbits on them, without magnetic breakdown. Except in any section on phonons, the scattering isn't calculated. Every state is assumed to have either the same mean free path λ or the same relaxation time, whose size then cancels from the weak-field Hall coefficient.", "definitions": "The Hall tensor R is that of E = (R B) × J, and is negative for electrons. Its mean is a third of its trace. The Hall density is 1/|eR|, from that mean, and counts the carriers only for a single round pocket. ρλ is the resistivity times an equal path, and its mean is that of the mean conductivity. The Hall mobility is the size of the mean R over the mean resistivity, so in an anisotropic metal it mixes directions. It's left out where the anisotropy is extreme, or puts it above the mobility for every choice of axes. The ballistic conductance is per area of the named plane. x lies along a, y in the plane of a and b, and z at right angles to both.", "tests": "Our tests, as shares of a Hall tensor's largest component (or of 0.5e-10 m³/C, if that is more), for assumed scattering: in the main method, finer meshes and sheets moved about 4,000 metals' tensors at 0 K by a median 0.3%, about one in 100 by over 10%, and the worst by 56%. Our own sum over the triangles stands in for the orbits where the usual sheets failed, where ρλ differs over tenfold between directions, or where the tensors at 0 and 295 K lie very far apart. In PBEsol, VASP with BoltzTraP2 repeated 131 cells of up to 8 atoms within a median 2.5% for equal paths and 5% for equal times, though a tenth were over about 20% off, and the worst 73%. The finer settings moved the mean transverse magnetoresistance at 100 T nm by a median 0.3% of itself and up to 20%, where it's over 0.001%. HSE06's k-mesh is twice as coarse as the others', and neither it nor the phonons' meshes were tested.", "lab_check": "Our Hall coefficients missed their lab check, which was fixed beforehand for equal paths. In 15 nonmagnetic compounds at room temperature, two of them silicides and none an aluminide, the main method's differed from the measured ones by a median 59%, with one sign wrong, and 5 of 14 elements' signs were wrong too. For equal times the compounds' differed by 57%, with no sign wrong. With the phonons' own scattering they differed by 39%, with no sign wrong, in the 14 that gave a value. Most of the measurements are of films or were read off figures, and three doubtful ones were left out. Other studies of three of our worst misses, which we looked for only afterwards, differ from those used by up to tenfold and lie nearer to ours, so these figures may overstate our errors up to twofold.", "doubts": ["Some of these results are doubtful; see the notes after them."], "with_the_phonons'_scattering": "Its phonons weren't calculated, so its stability is unchecked too.", "Hall_coefficient_at_295_K_for_assumed_scattering_1e-10_m3_C": {"r²SCAN": {"equal_mean_free_paths": {"field along a": -0.342, "field along b": 6.42, "field along c": 8.38, "mean": 4.82}, "equal_relaxation_times": {"field along a": -5.1, "field along b": 6.26, "field along c": 0.118, "mean": 0.424}}, "PBEsol": {"equal_mean_free_paths": {"field along a": -0.891, "field along b": 7.12, "field along c": 8.24, "mean": 4.82}, "equal_relaxation_times": {"field along a": -7.59, "field along b": 7.27, "field along c": 0.01, "mean": -0.103}}, "LAK": {"equal_mean_free_paths": {"field along a": -0.364, "field along b": 5.85, "field along c": 9.27, "mean": 4.92}, "equal_relaxation_times": {"field along a": -4.79, "field along b": 6.27, "field along c": 0.723, "mean": 0.737}}, "HSE06": {"equal_mean_free_paths": {"field along a": -0.336, "field along b": 6.39, "field along c": 9.98, "mean": 5.34}, "equal_relaxation_times": {"field along a": -4.05, "field along b": 5.97, "field along c": 1.75, "mean": 1.23}}, "r²SCAN with spin–orbit coupling": {"equal_mean_free_paths": {"field along a": 8.15, "field along b": 8.91, "field along c": 8.77, "mean": 8.61}, "equal_relaxation_times": {"field along a": 7.64, "field along b": 10.2, "field along c": -0.657, "mean": 5.74}}}, "its_mean_for_equal_paths": {"sign": "All 5 methods with a value have it positive, though they share that assumption.", "range_across_methods_1e-10_m3_C": 3.79, "as_percent_of_their_mean_size": 66.0, "equal_times_give_the_opposite_sign_in": ["PBEsol"]}, "from_that_mean": {"r²SCAN": {"sign": "as of holes", "Hall_density_1e22_per_cm3": 1.29, "Hall_density_per_atom": 0.329, "Hall_mobility_for_each_nm_of_path_cm2_V_s": 1.56}, "LAK": {"sign": "as of holes", "Hall_density_1e22_per_cm3": 1.27, "Hall_density_per_atom": 0.322, "Hall_mobility_for_each_nm_of_path_cm2_V_s": 1.61}, "HSE06": {"sign": "as of holes", "Hall_density_1e22_per_cm3": 1.17, "Hall_density_per_atom": 0.297, "Hall_mobility_for_each_nm_of_path_cm2_V_s": 1.71}, "r²SCAN with spin–orbit coupling": {"sign": "as of holes", "Hall_density_1e22_per_cm3": 0.725, "Hall_density_per_atom": 0.184, "Hall_mobility_for_each_nm_of_path_cm2_V_s": 2.28}}, "by_band_in_r²SCAN_for_equal_paths": {"about": "The bands near the Fermi level, upwards in energy, but for those with next to no part. Two that a screw axis sticks together on a face of the zone count as one.", "bands": [{"percent_of_the_conductivity": 0.0, "part_of_the_mean_Hall_coefficient_1e-10_m3_C": 0.013}, {"percent_of_the_conductivity": 18.5, "part_of_the_mean_Hall_coefficient_1e-10_m3_C": 3.55}, {"percent_of_the_conductivity": 81.4, "part_of_the_mean_Hall_coefficient_1e-10_m3_C": 1.34}, {"percent_of_the_conductivity": 0.1, "part_of_the_mean_Hall_coefficient_1e-10_m3_C": -0.085}]}, "magnetoresistance": {"about": "The rise of the resistivity in a field, in % and to no finer than 0.001, for equal paths. It depends only on the field times the path. A mean is over fields and currents along x, y and z. These values have no lab check.", "transverse_mean": {"r²SCAN": {"100 T nm": 1.2, "1000 T nm": 33.0}, "PBEsol": {"100 T nm": 1.4, "1000 T nm": 35.0}, "LAK": {"100 T nm": 1.2, "1000 T nm": 34.0}, "HSE06": {"100 T nm": 1.1, "1000 T nm": 31.0}, "r²SCAN with spin–orbit coupling": {"100 T nm": 2.8, "1000 T nm": 84.0}}, "longitudinal_mean": {"r²SCAN": {"100 T nm": 0.4, "1000 T nm": 8.2}, "PBEsol": {"100 T nm": 0.48, "1000 T nm": 9.0}, "LAK": {"100 T nm": 0.4, "1000 T nm": 8.3}, "HSE06": {"100 T nm": 0.38, "1000 T nm": 8.2}, "r²SCAN with spin–orbit coupling": {"100 T nm": 0.44, "1000 T nm": 8.1}}, "in_r²SCAN_at_100_T_nm": {"field along x": {"current along x": 0.36, "current along y": 1.2, "current along z": 1.9}, "field along y": {"current along x": 0.63, "current along y": 0.39, "current along z": 0.72}, "field along z": {"current along x": 0.91, "current along y": 1.6, "current along z": 0.44}}}, "Fermi_surface": {"r²SCAN": {"rho_lambda_1e-16_ohm_m2": {"along a": 31.7, "along b": 39.5, "along c": 25.0, "mean": 31.0}, "mean_speed_1e5_m_s": 2.79, "ballistic_conductance_1e15_S_m2": {"(001)": 0.273, "(100)": 0.24, "(010)": 0.205, "(110)": 0.236, "(101)": 0.243, "(011)": 0.237, "(111)": 0.239}}, "PBEsol": {"rho_lambda_1e-16_ohm_m2": {"along a": 31.2, "along b": 37.0, "along c": 24.8, "mean": 30.2}, "mean_speed_1e5_m_s": 2.63, "ballistic_conductance_1e15_S_m2": {"(001)": 0.276, "(100)": 0.243, "(010)": 0.217, "(110)": 0.239, "(101)": 0.248, "(011)": 0.244, "(111)": 0.244}}, "LAK": {"rho_lambda_1e-16_ohm_m2": {"along a": 30.4, "along b": 39.8, "along c": 24.9, "mean": 30.6}, "mean_speed_1e5_m_s": 2.95, "ballistic_conductance_1e15_S_m2": {"(001)": 0.275, "(100)": 0.248, "(010)": 0.206, "(110)": 0.243, "(101)": 0.25, "(011)": 0.238, "(111)": 0.245}}, "HSE06": {"rho_lambda_1e-16_ohm_m2": {"along a": 31.4, "along b": 41.4, "along c": 24.9, "mean": 31.2}, "mean_speed_1e5_m_s": 3.46, "ballistic_conductance_1e15_S_m2": {"(001)": 0.274, "(100)": 0.243, "(010)": 0.198, "(110)": 0.237, "(101)": 0.244, "(011)": 0.234, "(111)": 0.239}}, "r²SCAN with spin–orbit coupling": {"rho_lambda_1e-16_ohm_m2": {"along a": 29.6, "along b": 46.0, "along c": 41.7, "mean": 37.8}, "mean_speed_1e5_m_s": 2.43, "ballistic_conductance_1e15_S_m2": {"(001)": 0.185, "(100)": 0.236, "(010)": 0.18, "(110)": 0.228, "(101)": 0.232, "(011)": 0.176, "(111)": 0.225}}}, "at_0_K": {"Hall_coefficient_1e-10_m3_C": {"r²SCAN": {"equal_mean_free_paths": {"field along a": -0.394, "field along b": 7.49, "field along c": 13.4, "mean": 6.84}, "equal_relaxation_times": {"field along a": -5.44, "field along b": 6.08, "field along c": 0.603, "mean": 0.414}}}, "largest_change_of_a_component_with_finer_meshes_and_sheets_in_r²SCAN": {"equal_mean_free_paths": {"1e-10_m3_C": 0.041, "percent_of_the_largest_component": 0.3}, "equal_relaxation_times": {"1e-10_m3_C": 0.026, "percent_of_the_largest_component": 0.4}}}, "copper_calculated_likewise": {"Hall_coefficient_at_295_K_1e-10_m3_C": {"with_the_phonons'_scattering": {"r²SCAN": -0.399, "PBEsol": -0.389, "RPBE": -0.477}, "equal_mean_free_paths": {"r²SCAN": -0.357, "PBEsol": -0.358, "LAK": -0.35, "HSE06": -0.375}, "equal_relaxation_times": {"r²SCAN": -0.452, "PBEsol": -0.453, "LAK": -0.444, "HSE06": -0.472}}, "transverse_magnetoresistance_at_100_T_nm_percent": {"r²SCAN": 0.027, "PBEsol": 0.027, "LAK": 0.027, "HSE06": 0.028}}, "structure_in_r²SCAN": {"conventional_cell": {"lengths_A": [3.8927, 10.8382, 14.4466], "angles_deg": [90.0, 90.0, 90.0]}, "primitive_vectors_A": [[1.9463, -5.4191, 0.0], [1.9463, 5.4191, 0.0], [0.0, 0.0, 14.4466]], "fractional_sites": [["Zr", 0.8872, 0.1128, 0.25], ["Zr", 0.1128, 0.8872, 0.75], ["Zr", 0.5711, 0.4289, 0.1091], ["Zr", 0.4289, 0.5711, 0.6091], ["Zr", 0.5711, 0.4289, 0.3909], ["Zr", 0.4289, 0.5711, 0.8909], ["Bi", 0.1736, 0.8264, 0.25], ["Bi", 0.8264, 0.1736, 0.75], ["Bi", 0.8591, 0.1409, 0.0498], ["Bi", 0.1409, 0.8591, 0.5498], ["Bi", 0.8591, 0.1409, 0.4502], ["Bi", 0.1409, 0.8591, 0.9502]]}, "notes_on_the_results": {"doubts": ["In HSE06 the program warned of a possible lower state, with a gap or unpaired spins, though true metals can get that warning too. None was searched for."]}, "run_times": ["r²SCAN relaxation of the crystal, with a search for lower electronic states, in our DFT code (12 atoms): 220 s on 32 vCPUs (AMD EPYC).", "r²SCAN Fermi sheets at 295 K, with their orbits in a magnetic field, in our DFT code (12 atoms): 231 s on 16 vCPUs (Intel Xeon).", "r²SCAN Fermi sheets at 0 K, with their orbits in a magnetic field, in our DFT code, 2 runs (12 atoms): 73 to 102 s each on 16 vCPUs (AMD EPYC, Intel Xeon).", "PBEsol Fermi sheets at 295 K, with their orbits in a magnetic field, in our DFT code (12 atoms): 133 s on 16 vCPUs (AMD EPYC).", "LAK Fermi sheets at 295 K, with their orbits in a magnetic field, in our DFT code (12 atoms): 140 s on 16 vCPUs (AMD EPYC).", "HSE06 Fermi sheets at 295 K, with their orbits in a magnetic field, in our DFT code (12 atoms): 345 s on 16 vCPUs (Intel Xeon).", "r²SCAN with spin–orbit coupling Fermi sheets at 295 K, with their orbits in a magnetic field, in our DFT code (12 atoms): 291 s on 16 vCPUs (AMD EPYC)."]}